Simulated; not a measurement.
{"formula": "NiCu6Ga", "space_group": "I4/mmm", "property": "electric field gradients and quadrupole couplings", "method": {"name": "r²SCAN", "program": "our DFT code", "known_error": "In our tests on 74 crystals, 83 quadrupole couplings of various elements lay typically 10% from the measured ones, and within 25% four times in five, though small ones can be far off."}, "notes": ["The gradients are for atoms at rest. Vzz is the tensor's principal value of largest size. A coupling is the size of eQVzz/h, for the isotope's tabulated quadrupole moment Q (Stone, IAEA, INDC(NDS)-0833, 2021). A site's number counts its element's sites in the structure's order.", "The gradient at Ni is less sure than the known error says. In our repeats of gradients over 0.3 × 10²¹ V/m² that passed our other checks, our DFT code's and VASP's sizes differed by over a quarter at 17 of 48 sites of Ni and 12 of 44 of Ir, against 4% of all others."], "caution": "Some of these results are doubtful; see the notes after them.", "structure": {"cell": {"a": 3.535, "c": 14.836}, "sites": [["Ni", "2a", 0, 0, 0], ["Cu", "4e", 0, 0, 0.2477], ["Cu", "8g", 0, 0.5, 0.1266], ["Ga", "2b", 0, 0, 0.5]], "relaxed_in": "r²SCAN", "starting_structure": "a calculated one from the Alexandria database"}, "values": {"sites": {"Ni": {"Vzz_1e21_V_per_m2": -4.75, "asymmetry": 0.0, "isotope": "61Ni", "quadrupole_coupling_size_MHz": 18.6, "highest_NQR_line_MHz": 9.31}, "Cu1": {"Vzz_1e21_V_per_m2": -0.18, "asymmetry": 0.0, "Vzz_axis": "along c", "isotope": "63Cu", "quadrupole_coupling_size_MHz": 0.979, "highest_NQR_line_MHz": 0.49}, "Cu2": {"Vzz_1e21_V_per_m2": -1.98, "asymmetry": 0.88, "Vzz_axis": "at right angles to c", "isotope": "63Cu", "quadrupole_coupling_size_MHz": 10.5, "highest_NQR_line_MHz": 5.91}, "Ga": {"Vzz_1e21_V_per_m2": 2.18, "asymmetry": 0.0, "isotope": "69Ga", "quadrupole_coupling_size_MHz": 9.02, "highest_NQR_line_MHz": 4.51}}}, "ground_state": {"method": "r²SCAN", "program": "our DFT code", "energy_above_hull_meV_per_atom": 22, "magnetic_order": "none"}, "notes_on_the_results": {"notes": ["At Cu1, a coarser mesh of k-points changes the gradient by 14%.", "By Löwdin's projections, Cu1's d orbitals hold 9.80 electrons, and dxy + dx²−y² − (dxz + dyz)/2 − dz² is 0.00, with z along the axis of Vzz; Cu2's d orbitals hold 9.77 electrons, and dxy + dx²−y² − (dxz + dyz)/2 − dz² is −0.02, with z along the axis of Vzz. These counts move charge from anions to cations, so they compare only between sites with like neighbours, and to about 0.03 electron. A positive imbalance makes Vzz more positive, but uneven p orbitals, which aren't counted, often outweigh it.", "At Ni and Ga, a coarser mesh of k-points may change the gradient by up to a quarter, or by 0.04 × 10²¹ V/m² where it is small.", "Where the asymmetry is near 1, Vzz's sign and axis say little."]}, "run_times": {"this_property": ["Our DFT code, r²SCAN single point with electric field gradients (8 atoms, 4,608 k-points): 23 s on 16 vCPUs (AMD EPYC).", "Our DFT code, r²SCAN single point with electric field gradients (8 atoms, 1,944 k-points): 42 s on 4 vCPUs (AMD EPYC).", "Our DFT code, r²SCAN single point (8 atoms, 1,125 k-points): 36 s on 4 vCPUs (AMD EPYC).", "Together these used 11 vCPU-minutes."]}}